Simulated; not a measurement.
{"step": "CHOH* → COH* + H*", "face": "Rh(111)", "about": "Part of a network of reactions for the thermal atomic layer deposition of Rh on itself. The slab was cut from the crystal at rev-vdW-DF2's lattice (a = 3.811 Å), and is 6.6 Å thick, with its lowest 50% of atoms held. In rev-vdW-DF2's tests of this slab with Cl, CO and an adatom, a finer k-mesh than the energies' moved an energy of adsorption by up to 0.01 eV (0.6%), a wider cell (where the site was the same) by 0.04 eV (2.1%), and more held layers by 0.06 eV (3.0%), where the percentages are of those energies' mean size. The clean slab has no moment in rev-vdW-DF2, but r²SCAN+rVV10 has a magnetic state that is 3 meV an atom lower, which isn't used.", "method": "Plane-wave PAW DFT in our DFT code. rev-vdW-DF2 made the structures and vibrations, from starts that learned potentials proposed, and r²SCAN+rVV10, optB88-vdW and RPBE are single points on those structures. optB88-vdW is close kin to rev-vdW-DF2, so their agreement shows little, and RPBE has no dispersion, so it binds large fragments too weakly. A star marks what is adsorbed. Each fragment is alone in its cell on a clean face, where a film that grows is crowded and rough. Energies are electronic, with no zero-point energy unless they say so. The slab is Rh64, with its lowest 32 atoms held, in a cell of 1.01 nm² by 22.5 Å, with a dipole correction. Its k-mesh is 2×2 shifted for structures and 3×3 shifted for energies, which are extrapolated from a Gaussian smearing of 0.2 eV. Each energy had a search for lower electronic states. rev-vdW-DF2's also tested for a magnet, and the other methods have spin only where it found one. Wavenumbers are with the slab held still, so by the reduced mass the stretch of a bond to one of its atoms is too low, by up to about half where that atom is much the lighter. Reactants and products are each at their lowest found, and apart, from runs that aren't among those timed here. Atoms count as bonded within 1.22 times the sum of their covalent radii plus 0.1 Å, and hollows of different stacking aren't told apart.", "search": "The learned potential PET-MAD began 18 scans and 40 guesses with the bonds half made, and refined the lowest, which it also tried at 24 other places. Another learned potential climbed from 32 copies of the lowest tops. DFT tried 3 of the lowest paths, and a lower one may exist. Moves between sites and conformers are taken to be faster than the step. One calculator jumped between all these structures, which is the likely cause of any warning on its trajectory's energy.", "known_errors": ["Against 15 barriers of small molecules on Ru, Rh, Ir and NiAl, derived from measurements (three are those of functionals that match molecular beams, one of them RPBE), the mean absolute error was 0.41 eV (46% of the mean size) in rev-vdW-DF2, 0.50 (55%) in r²SCAN+rVV10, 0.35 (39%) in optB88-vdW and 0.16 (18%) in RPBE. On average rev-vdW-DF2 put the 7 from the gas 0.56 eV (77%) too low, the 5 splittings on the surface 0.29 eV (31%) too low and the 3 recombinations 0.28 eV (22%) too high. In rev-vdW-DF2, 29 differences between them of over 0.2 eV (0.87 on average) were 58% off, and 86% had the right sign. So rev-vdW-DF2 missed our pass mark (0.2 eV and 25%, with differences under 50% off and 85% right in sign). RPBE met it. Trends between faces are barely tested. No measured case had a halogen, a precursor or a large ligand, or was on Mo or a silicide.", "A random 162 steps were searched again on PET-MAD alone, about three times as hard and from another seed. In rev-vdW-DF2 its top was over 0.1 eV lower (about 14% of a typical barrier) in 24, and that much higher in 11. Only 10 of the lower ones were converged saddles that lead to the products, and those were at most 0.5 eV lower.", "As a test of the program alone, VASP made r²SCAN+rVV10 single points on the same structures for 1099 steps of smaller fragments without spin. Its barriers differed from our DFT code's by a mean 0.004 eV (0.6% of their mean size), and by at most 0.03."], "outcome": "The top is a saddle that was converged on DFT's forces, with a negative curvature along its mode. DFT relaxations from its two sides gave the structures before and after it. Those could stop at 0.05 eV/Å, so either may be a shelf and no true minimum.", "top_above_the_reactants_eV": {"rev-vdW-DF2": 0.03, "r²SCAN+rVV10": -0.04, "optB88-vdW": 0.11, "RPBE": 0.07, "range": "0.15 eV, of values near zero (0.15 eV without RPBE)"}, "reaction_energy_eV": {"rev-vdW-DF2": -0.88, "r²SCAN+rVV10": -1.01, "optB88-vdW": -0.78, "RPBE": -0.8, "range": "0.23 eV, 27% of their mean size (0.23 eV without RPBE)", "signs": "agree"}, "rates": {"about": "By transition-state theory, at kT/h over the highest in free energy of the top and the two sides, with no tunnelling, diffusion or count of equivalent paths. Where two fragments meet, a constant is per site, and is to be multiplied by both coverages. The adsorbate's atoms vibrate harmonically on a rigid slab, with imaginary modes and those under 50 cm⁻¹ raised to that, which understates the entropy of what is loosely bound.", "°C": [200, 300, 400], "forward": {"rev-vdW-DF2_zero_point_change_to_the_top_eV": -0.09, "rev-vdW-DF2_prefactor_over_the_top_at_300_°C_per_s": "3.0e+12", "log10_rate_constant_per_s": {"rev-vdW-DF2": [13.0, 13.0, 13.0], "r²SCAN+rVV10": [13.0, 13.1, 13.1], "optB88-vdW": [12.2, 12.3, 12.3], "RPBE": [12.6, 12.6, 12.7], "range": [0.8, 0.8, 0.8], "range_without_RPBE": [0.8, 0.8, 0.8]}}, "backward": {"rev-vdW-DF2_zero_point_change_to_the_top_eV": 0.03, "rev-vdW-DF2_prefactor_over_the_top_at_300_°C_per_s": "2.6e+12", "log10_rate_constant_per_s": {"rev-vdW-DF2": [2.2, 4.1, 5.3], "r²SCAN+rVV10": [0.9, 3.0, 4.6], "optB88-vdW": [2.5, 4.3, 5.5], "RPBE": [2.7, 4.4, 5.6], "range": [1.8, 1.4, 1.0], "range_without_RPBE": [1.6, 1.3, 0.9]}}}, "in_rev-vdW-DF2": {"apart": {"CHOH*": "C to 2 Rh", "COH*": "C to 3 Rh", "H*": "H to 3 Rh"}, "along_the_path": {"before": {"eV_against_the_top_on_the_structures_mesh": -0.01, "parting_C1–H2_Å": 1.22, "bonded": "C to 3 Rh; H to 1 Rh"}, "top": {"eV_against_the_top_on_the_structures_mesh": 0.0, "parting_C1–H2_Å": 1.32, "bonded": "C to 3 Rh; H to 1 Rh"}, "after": {"eV_against_the_top_on_the_structures_mesh": -0.87, "parting_C1–H2_Å": 3.17, "bonded": "C to 3 Rh; H to 3 Rh"}}, "at_the_top": {"bonds_to_the_slab_Å": {"C1–Rh(s)": [2.02, 2.03, 2.14], "H2–Rh(s)": [1.68]}, "own_bonds_Å": {"C1–H2": 1.32, "C1–O3": 1.36, "O3–H4": 0.98}, "bader_charge_e": -0.14, "bader_charges_e": {"C1": 0.31, "H2": 0.02, "O3": -1.04, "H4": 0.58}, "work_function_eV": {"clean": 5.43, "with_it": 5.2}, "d_band_centre_of_the_bonded_atoms_when_clean_eV": -1.77, "largest_move_of_a_slab_atom_Å": 0.11, "wavenumbers_cm-1": "117i 125 273 294 330 424 533 1008 1107 1205 1868 3534", "structure_Å": "C1 0.00 0.00 1.43; H2 1.12 0.65 1.73; O3 -0.34 -0.20 2.73; H4 -1.19 -0.69 2.74; Rh(s) 0.07 -1.53 0.10; Rh(s) -1.29 0.82 0.11; Rh(s) 1.45 0.83 0.09"}}, "notes": ["In r²SCAN+rVV10 the top lies below the reactants or the products, so the barrier is only the rise to the higher of those."], "run_times": ["a search for a fragment's poses with the learned potential PET-MAD (68 atoms): 130 s on 16 vCPUs (AMD EPYC).", "a search for a step's saddles with the learned potential PET-MAD (68 atoms): 558 s on 16 vCPUs (AMD EPYC).", "rev-vdW-DF2 search for a saddle and its ends in our DFT code, with the learned potential PET-MAD choosing the steps, 2 runs (68 atoms): 241 to 366 s each on 16 vCPUs (AMD EPYC).", "rev-vdW-DF2 relaxation of a slab in our DFT code (64 atoms): 27 s on 16 vCPUs (AMD EPYC).", "rev-vdW-DF2 single point on a slab in our DFT code, with a search for lower electronic states, 3 runs (64 to 68 atoms): 21 to 254 s each on 16 vCPUs (AMD EPYC).", "r²SCAN+rVV10 single point on a slab in our DFT code, with a search for lower electronic states, 2 runs (64 to 68 atoms): 103 to 116 s each on 16 vCPUs (AMD EPYC).", "optB88-vdW single point on a slab in our DFT code, with a search for lower electronic states, 2 runs (64 to 68 atoms): 43 to 45 s each on 16 vCPUs (AMD EPYC).", "RPBE single point on a slab in our DFT code, with a search for lower electronic states, 2 runs (64 to 68 atoms): 26 to 33 s each on 16 vCPUs (AMD EPYC).", "searches for saddles and their ends with a learned potential, and not DFT (68 atoms): 29 s on one shared H100.", "rev-vdW-DF2 force constants of an adsorbate by finite differences in our DFT code (68 atoms): 257 s on 16 vCPUs (AMD EPYC)."]}